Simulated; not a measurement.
{"formula": "Sc3Mn4Ge4", "space_group": "Immm", "property": "a calculation that gave no result", "of": {"calculation": "magnetocrystalline anisotropy", "settings": {"functional": "r2SCAN", "self-consistent": false}}, "method": {"name": "magnetocrystalline anisotropy, for the crystal as relaxed in r²SCAN", "program": "dft"}, "notes": ["The remaining notes are on the crystal's structure and ground state.", "r²SCAN can give a metal moments that are too large, or that the real one lacks, and can choose the wrong order.", "r²SCAN's large moments on Mn made several metals' volumes over 5% too large in our tests."], "structure": {"cell": {"a": 4.018, "b": 7.019, "c": 13.316}, "sites": [["Sc", "2a", 0, 0, 0], ["Sc", "4j", 0.5, 0, 0.3778], ["Mn", "8l", 0, 0.306, 0.3244], ["Ge", "4h", 0, 0.1891, 0.5], ["Ge", "4i", 0, 0, 0.2208]], "relaxed_in": "r²SCAN", "starting_structure": "a calculated one, made by putting other elements into a structure from the Materials Project or the Crystallography Open Database and relaxing it with the learned potential PET-OMat"}, "ground_state": {"method": "r²SCAN", "program": "dft", "energy_above_hull_meV_per_atom": 10, "magnetic_order": "antiferromagnetic"}, "notes_on_the_results": {"notes": ["The anisotropy is not settled, since the spins' response to spin–orbit coupling comes out unstable. An unstable response may be the method's fault, or the calculated collinear order may be no minimum."]}, "run_times": {"this_calculation": ["r²SCAN single point with force-theorem magnetic anisotropy, stopped by an error, 3 runs (11 atoms, 243 k-points, spin-polarised): 71 s to 2.5 min each on 16 vCPUs (AMD EPYC), summing to 5.0 min."]}}